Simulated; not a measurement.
{"formula": "WMoNi2", "space_group": "Pm", "property": "optical response and colour of a metal", "method": {"name": "r²SCAN", "program": "dft", "known_error": "In our tests on 21 metals, its reflectance near 633 nm missed the measured one by 4 percentage points in the median, but by 19 to 28 in copper, TiN and AuAl₂, and in an earlier test by 38 in VN."}, "notes": ["The spectrum is that of independent particles, without local fields or spin–orbit coupling. The free electrons' damping isn't calculated, but taken as 0.1 eV. The transitions between bands are smeared by 0.1 eV, and their lifetimes, which would smooth peaks and dips, are left out.", "A reflectance is a flat surface's at normal incidence, and the colour is that of its mirror reflection in daylight. They and ε are means over polarisations. The film is free-standing and has that mean ε, and the sunlight is AM1.5G. The sphere is far smaller than the wavelength, and a value for a range is a mean over photon energy. The dip is the lowest clear local minimum from 390 to 750 nm, and its place is only rough.", "The lowest plasmon is taken as the first energy at which ε₁ rises through zero with an ε₂ under 2, or under 5 if that zero is sharp. The strongest peak of energy loss can lie far higher. Over 8 eV ε₁ often grazes zero, so the plasmon can be many eV wide, and another zero could have counted. Its energy hasn't been tested against measurement."], "structure": {"cell": {"a": 2.596, "b": 4.207, "c": 4.774, "beta": 95.8}, "sites": [["W", "1a", 0, 0, 0], ["Mo", "1b", 0.1853, 0.5, 0.6691], ["Ni", "1a", 0.5992, 0, 0.4756], ["Ni", "1b", 0.5917, 0.5, 0.1939]], "relaxed_in": "r²SCAN", "starting_structure": "a calculated one from the Alexandria database"}, "values": {"unscreened_plasma_energy_of_free_electrons_eV": 5.41, "least_unscreened_plasma_energy_over_polarisations_eV": 3.88, "polarisation_of_plasmon_and_onset": "in the direction in which the crystal conducts best", "lowest_plasmon_eV": 17.42, "interband_onset_eV": null, "reflectance_percent": {"450 nm": 58, "550 nm": 59, "633 nm": 58, "650 nm": 58}, "permittivity_at_633_nm": {"ε1": 4.8, "ε2": 30}, "dip_in_reflectance": {"wavelength_nm": 430, "reflectance_percent": 57}, "interband_ε2": {"0.5 eV": 76, "0.75 eV": 61, "1 eV": 45, "1.25 eV": 37, "1.5 eV": 33, "2 eV": 30, "3 eV": 25, "5 eV": 13}, "colour_CIELAB": {"L*": 81, "a*": -1, "b*": 1, "C*": 2}, "sunlight_absorbed_by_an_opaque_piece_percent": 36, "daylight_through_a_10_nm_film_percent": 14, "width_of_hyperbolic_range_eV": 0.0, "absorption_of_a_small_sphere_in_water_um2_per_um3": {"400 to 700 nm": 9.3, "700 to 1350 nm": 3.7}, "mean_interband_ε2_from_800_to_2500_nm": 49}, "ground_state": {"method": "r²SCAN", "program": "dft", "energy_above_hull_meV_per_atom": 79, "magnetic_order": "none"}, "notes_on_the_results": {"notes": ["The free electrons' plasma energy is 5.41 eV (7.0 along a, 4.9 along b and 3.9 perpendicular to the ab plane). The plasmon is given for light polarised in the direction in which the crystal conducts best. That polarisation's ε₁ first rises through zero at 2.88 eV, but with an ε₂ of 21 that is too damped to count as a plasmon. The lowest zero that is sharp, or has little loss, is the plasmon at 17.42 eV.", "For light polarised in the direction in which the crystal conducts best, the ε₂ of the transitions between bands is already over 1 at 0.3 eV, the lowest energy that is looked at, so no onset is given. A clear window, in which it stays under 1 just above the plasmon, is looked for only where the plasmon lies under 5 eV.", "At 633 nm, by axis, ε is −0.99 + 30i nearly perpendicular to the bc plane, 1.9 + 28i along b and 13 + 30i at 6° from c. Depending on the polarisation, the reflectance runs from 56 to 60%, a contrast of 4 points.", "The absorption of a small sphere of it in water has no strong, clear peak between 0.5 and 5 eV, but rises to 39 μm² per μm³ by 5 eV. The sphere's plasmon needs ε₁ near −3.5 and a small ε₂.", "From 0.75 eV to 3.62 eV, ε₁ is negative for one polarisation and positive for another. But to count as hyperbolic it has to be larger in size than ε₂ in both, and no such range is 0.05 eV wide. Within that stretch it comes nearest at 1.54 eV, where ε is −9.5 + 29i at 3° from a and 10 + 33i nearly perpendicular to the ab plane."]}, "run_times": {"this_property": ["r²SCAN single point with independent-particle optics (4 atoms, 1,176 k-points, 588-point k-mesh for the optics, 72 bands, k·p interpolation between the k-points): 1.9 min on 4 vCPUs (Intel Xeon)."]}}